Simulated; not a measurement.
{"formula": "SrSn2Se4", "space_group": "Fdd2", "property": "the band gap in LAK, TASK, mTASK or HLE17, semilocal stand-ins for a hybrid", "method": {"name": "a meta-GGA made for gaps, starting from the crystal as relaxed in r²SCAN+rVV10", "program": "VASP 6.6.1", "settings": {"functional": "TASK"}, "run_in": "TASK", "in_general": "Each meta-GGA is self-consistent on the ground state's structure and magnetic order, without spin–orbit coupling. Against measured gaps, our mean signed errors for s–p semiconductors and for insulators over 4.5 eV were: TASK +0.1 and −0.5 eV, mTASK +0.4 and +0.5, LAK −0.2 and −2.4, HLE17 −0.3 and −1.7, and r²SCAN −0.6 and −2.5. All were low for oxides with empty d shells, and TASK averaged −0.7 in oxides and fluorides. VASP gives the levels, and our own scripts find the band edges. Any check in GPAW calls Libxc through a wrapper of our own for LAK and HLE17, and makes some of its PAW files afresh."}, "structure": {"cell": {"a": 21.085, "b": 21.079, "c": 15.098}, "sites": [["Sr", "8a", 0, 0, 0], ["Sr", "8a", 0, 0, 0.4777], ["Sr", "16b", 0.0031, 0.2465, 0.9911], ["Sn", "16b", 0.0575, 0.1259, 0.1938], ["Sn", "16b", 0.0856, 0.3764, 0.2714], ["Sn", "16b", 0.1064, 0.3744, 0.7759], ["Sn", "16b", 0.1126, 0.1247, 0.7525], ["Se", "16b", 0.0376, 0.3744, 0.5915], ["Se", "16b", 0.0249, 0.1221, 0.8676], ["Se", "16b", 0.0147, 0.1274, 0.3503], ["Se", "16b", 0.0299, 0.3763, 0.0771], ["Se", "16b", 0.1099, 0.2228, 0.6539], ["Se", "16b", 0.1101, 0.028, 0.6511], ["Se", "16b", 0.1191, 0.2224, 0.1422], ["Se", "16b", 0.1191, 0.0288, 0.1432]], "relaxed_in": "r²SCAN+rVV10", "starting_structure": "a measured one from the Crystallography Open Database"}, "values": {"band_gap_in_TASK_in_eV": 1.94, "excess_of_the_least_direct_gap_over_the_band_gap_in_TASK_in_eV": 0.03}, "notes_on_the_results": {"notes": ["Band gap in TASK, by VASP, on the structure that r²SCAN+rVV10 gave: 1.94 eV, indirect, from a point near k = (0.33, 0, 0.3) to a point near k = (0, 0, 0.37). At their nearest, the two edges' k-points lie 0.10 Å⁻¹ apart. The least direct gap is 1.97 eV, at a point near k = (0.15, 0.01, 0.31). Here k is in the reciprocal axes of the conventional cell.", "Band gap in r²SCAN+rVV10 itself, by our DFT code in the ground state: 1.50 eV, indirect, from a point near k = (0.28, 0, 0.32) to a point near k = (0, 0, 0.39)."]}, "run_times": {"this_calculation": ["VASP, TASK ground state and band-edge search (56 atoms, 2×2×2 k-mesh): 90 min on 60 vCPUs (AMD EPYC)."]}}